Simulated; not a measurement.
{"material": "amorphous SiO₂/largely crystalline HfO₂ with an oxide layer of 50% Ac and 50% P", "family": "dipole layers between amorphous silica and largely crystalline hafnia", "design": {"dopant": "P", "codopant": "Ac", "share": 50}, "added_cations_1e14_per_cm2": {"Ac": 3.63, "P": 3.63}, "method": "Learned potentials made this structure. NEP89 quenched the two films, and PET-MAD relaxed them, and then, with every mass set to 25 u, melted the middle of the stack at 5000 K, held it at 3200 K for 4.5 ps, cooled it to 1400 K in 9 ps and then to 100 K, and relaxed it. r²SCAN at 500 eV (PAW, Γ point, dipole correction) then relaxed it for up to 12 steps, towards 0.12 eV/Å. Atoms tagged 0 stayed where the potentials put them, and those tagged 2 moved as one body. The undoped stacks' and crystalline oxides' values were calculated beforehand in the DFT code, with the same PAW files. A threshold shift is the vacuum step of a blank, which is the same stack with a layer of HfO₂, less this stack's. In trials with P alone, no chain of bonds joined the silica to the hafnia in 3 of 16 cells. The shift of such a cell is that of two separate faces with the oxide between them, and not of a bonded gate stack.", "check_against_measurements": "This method missed its check: for six elements, differences between mean shifts were 0.32 V off, where 0.25 was allowed and predicting no change gives 0.44. That supports a large change's direction, and not its size. The other quantities are unchecked. No measured shift was compared for Ac. No measured shift was compared for P.", "limits": "There is no silicon channel, gate metal or fixed charge, and the layer was put at the interface by hand. The potentials have no explicit long-range electrostatics. PET-MAD's energies favour large dipoles more than r²SCAN's do, so it probably exaggerates differences between layers. The slab's free faces can set its gap. The melt's height is fixed by an assumed volume for each oxide, which the added thickness mostly repeats.", "note": "This is one small glass. Its step scatters from glass to glass by 0.6 to 1.2 V, depending on the layer, so only the mean of many is a prediction. A state's shares are as the DFT code divides it among the atoms, and another division would give other shares.", "zero_of_the_shifts": "The blank only adds HfO₂ to HfO₂, which should shift nothing, yet its vacuum step lies 0.26 ± 0.05 V from that of the stack with no layer, for an unknown cause. So the zero of these shifts is unsure by about that much, and those from the blank were mostly more negative than the measured ones.", "threshold_shift_of_all_cells_V": {"mean": -0.328, "standard_error": 0.091, "cells": 127, "mean_from_the_stack_with_no_layer": -0.067}, "r2SCAN": {"vacuum_step_hafnia_less_silica_eV": -1.996, "slab_gap_eV": 3.444, "highest_filled_state_shares": {"Si": 0.03, "O": 0.91, "Hf": 0.01, "P": 0.0, "Ac": 0.04}, "lowest_empty_state_shares": {"Si": 0.0, "O": 0.39, "Hf": 0.61, "P": 0.0, "Ac": 0.0}, "threshold_shift_V": 0.468, "largest_force_left_eV_per_angstrom": 0.403, "dopants": {"Ac": {"effective_coordination_number": 5.14, "oxygen_bond_angstrom": 2.516, "share_of_its_oxygens_on_Si": 0.39, "share_of_its_oxygens_on_Hf": 0.22}, "P": {"effective_coordination_number": 3.94, "oxygen_bond_angstrom": 1.541, "share_of_its_oxygens_on_Si": 0.12, "share_of_its_oxygens_on_Hf": 0.44}}, "Si_O_Si_bridges": 44, "oxygens_on_one_Si": 8, "O_O_bonds": 0}, "structure_from_the_learned_potentials": {"cell_angstrom": [10.5, 10.5, 30.0], "elements": "Si O O O O O O O O O Si O Si O O Si Si Si O O O O Si O O O O O Si O O Si O O O Si Si O O O O O O O O Si O Si O O Si Si Si O Si Si Si Si O O Si O O Si O O O Si O O Si O O O Hf Hf Hf O O Hf Hf O O O O Hf O O O Hf O O Hf O O O Hf O O Hf Hf Hf O Hf O O O O Hf O Hf O O O Hf Hf O O O O Hf O Hf O Hf O O O O Hf O O O O O O O Hf O O O O Hf Hf P Ac O O O Ac O Ac O O O Ac P O O O O O O O O P O P", "tags": "101111111000101100001001001001001111110001001000101111111000110011000111211211111111222211121212121221211221222221112122212122121222112111211222111111111111111111111111", "positions_angstrom": [[6.905, 4.386, 11.727], [1.604, 3.578, 8.613], [9.094, 1.607, 9.566], [10.173, 5.092, 9.854], [8.191, 5.39, 11.774], [7.994, 9.829, 10.008], [6.39, 0.637, 11.901], [6.094, 4.634, 10.293], [5.469, 9.208, 10.431], [5.848, 6.997, 8.976], [1.526, 3.075, 7.08], [8.261, 9.441, 5.348], [4.825, 1.26, 12.014], [1.726, 1.472, 7.014], [10.069, 6.857, 11.909], [0.737, 7.984, 11.904], [8.939, 3.014, 5.995], [4.393, 4.19, 7.022], [9.164, 0.213, 7.472], [5.529, 4.785, 5.963], [4.254, 1.025, 10.501], [5.599, 0.946, 6.177], [9.341, 0.075, 5.854], [0.559, 8.928, 13.202], [7.541, 5.536, 7.533], [2.897, 3.779, 6.416], [4.727, 2.848, 12.402], [0.413, 10.182, 5.592], [8.28, 0.438, 8.792], [2.143, 7.217, 12.118], [4.138, 5.215, 8.254], [7.196, 8.347, 5.981], [2.041, 4.852, 10.851], [7.129, 8.649, 12.328], [0.976, 0.593, 9.793], [0.31, 8.648, 14.817], [1.444, 9.597, 9.466], [5.997, 4.98, 12.989], [1.435, 9.415, 7.832], [3.192, 10.084, 5.944], [8.231, 4.339, 5.291], [7.358, 7.446, 14.499], [5.116, 2.912, 7.717], [6.744, 0.899, 8.507], [8.419, 6.928, 9.694], [7.1, 5.345, 5.973], [7.702, 2.66, 7.018], [7.386, 6.855, 8.477], [2.922, 9.298, 10.023], [7.171, 6.848, 5.293], [0.934, 4.071, 10.009], [5.043, 5.706, 9.556], [10.319, 1.388, 10.624], [7.532, 3.026, 12.241], [4.297, 10.069, 9.757], [9.251, 6.064, 10.758], [6.811, 9.734, 11.126], [1.708, 10.411, 6.576], [7.702, 8.119, 7.51], [9.097, 1.572, 5.203], [4.647, 4.158, 13.355], [3.386, 5.107, 13.052], [4.488, 10.1, 8.173], [6.295, 1.896, 7.315], [0.564, 8.595, 10.401], [9.872, 0.707, 11.971], [5.653, 8.899, 5.998], [4.717, 10.113, 6.564], [10.487, 3.394, 6.506], [0.437, 2.855, 10.93], [2.914, 5.881, 11.699], [4.143, 6.279, 10.75], [4.748, 5.973, 24.797], [1.336, 6.007, 21.187], [5.341, 6.162, 18.836], [6.186, 9.476, 23.27], [0.088, 2.716, 19.209], [4.728, 5.255, 17.035], [1.755, 8.838, 15.615], [7.656, 0.667, 20.704], [4.922, 9.432, 18.715], [5.937, 4.133, 19.33], [6.38, 2.372, 21.13], [1.265, 7.916, 18.938], [2.306, 5.975, 24.746], [0.936, 2.475, 23.265], [9.998, 9.475, 24.797], [5.072, 0.726, 22.979], [6.247, 7.955, 19.267], [5.107, 2.217, 19.128], [9.808, 5.962, 17.377], [10.32, 7.725, 22.982], [7.813, 10.074, 16.437], [5.073, 7.724, 22.984], [3.96, 7.664, 18.226], [10.322, 4.226, 22.981], [10.388, 9.367, 19.332], [2.306, 2.476, 24.738], [9.064, 4.702, 19.436], [8.852, 4.224, 24.374], [6.189, 2.475, 23.275], [7.465, 4.054, 20.643], [9.998, 5.975, 24.797], [7.592, 7.927, 20.748], [5.661, 9.768, 16.887], [5.072, 4.224, 22.983], [2.348, 0.723, 22.783], [8.791, 2.327, 20.197], [0.937, 5.976, 23.271], [2.306, 9.479, 24.744], [3.6, 4.223, 24.371], [7.557, 2.478, 24.753], [7.6, 4.221, 22.79], [3.774, 5.903, 20.188], [2.463, 4.322, 20.687], [2.454, 7.682, 20.568], [7.6, 0.73, 22.79], [1.147, 2.541, 21.078], [7.599, 7.725, 22.789], [4.747, 9.474, 24.794], [3.6, 0.723, 24.368], [8.951, 9.792, 18.092], [6.186, 5.974, 23.273], [6.767, 5.991, 21.022], [3.601, 7.723, 24.372], [7.556, 9.478, 24.744], [6.352, 0.632, 19.163], [2.35, 4.227, 22.784], [3.64, 9.372, 20.481], [8.851, 7.724, 24.373], [10.0, 2.474, 24.794], [10.32, 0.724, 22.979], [8.948, 9.55, 20.764], [1.451, 4.179, 19.018], [4.747, 2.472, 24.797], [6.44, 9.53, 21.229], [1.189, 9.422, 21.108], [2.485, 0.66, 20.529], [7.557, 5.976, 24.746], [9.577, 9.567, 15.321], [9.12, 7.213, 19.492], [2.349, 7.725, 22.788], [0.937, 9.475, 23.269], [8.852, 0.724, 24.373], [6.578, 8.582, 13.837], [8.578, 1.468, 13.697], [1.605, 1.784, 15.465], [1.488, 4.296, 16.009], [3.721, 0.685, 18.741], [8.728, 5.526, 14.775], [7.916, 1.361, 16.07], [3.64, 10.321, 15.243], [6.802, 4.284, 15.905], [7.053, 9.934, 14.433], [10.064, 3.258, 14.832], [1.771, 6.447, 16.894], [5.37, 4.034, 16.282], [0.843, 0.721, 19.245], [7.409, 6.011, 18.077], [5.078, 2.776, 17.134], [0.055, 7.039, 15.051], [3.64, 2.55, 20.472], [4.544, 3.788, 14.956], [0.004, 2.673, 17.23], [4.005, 0.526, 13.16], [0.731, 2.96, 15.85], [5.083, 8.491, 13.989], [8.854, 5.988, 18.547]]}, "structure_after_r2SCAN": {"cell_angstrom": [10.5, 10.5, 30.0], "elements": "Si O O O O O O O O O Si O Si O O Si Si Si O O O O Si O O O O O Si O O Si O O O Si Si O O O O O O O O Si O Si O O Si Si Si O Si Si Si Si O O Si O O Si O O O Si O O Si O O O Hf Hf Hf O O Hf Hf O O O O Hf O O O Hf O O Hf O O O Hf O O Hf Hf Hf O Hf O O O O Hf O Hf O O O Hf Hf O O O O Hf O Hf O Hf O O O O Hf O O O O O O O Hf O O O O Hf Hf P Ac O O O Ac O Ac O O O Ac P O O O O O O O O P O P", "tags": "101111111000101100001001001001001111110001001000101111111000110011000111211211111111222211121212121221211221222221112122212122121222112111211222111111111111111111111111", "positions_angstrom": [[6.886, 4.369, 11.585], [1.604, 3.578, 8.613], [9.12, 1.584, 9.568], [10.089, 4.971, 9.77], [8.182, 5.361, 11.711], [8.029, 9.749, 9.903], [6.481, 0.596, 11.734], [6.153, 4.615, 10.126], [5.488, 9.119, 10.405], [5.848, 6.997, 8.976], [1.526, 3.075, 7.08], [8.261, 9.441, 5.348], [4.92, 1.234, 11.896], [1.726, 1.472, 7.014], [10.141, 6.71, 11.826], [0.728, 7.92, 11.852], [8.939, 3.014, 5.995], [4.393, 4.19, 7.022], [9.164, 0.213, 7.472], [5.529, 4.785, 5.963], [4.215, 0.898, 10.475], [5.599, 0.946, 6.177], [9.341, 0.075, 5.854], [0.491, 8.845, 13.15], [7.541, 5.536, 7.533], [2.897, 3.779, 6.416], [4.696, 2.852, 12.045], [0.413, 10.182, 5.592], [8.28, 0.438, 8.792], [2.179, 7.232, 12.083], [4.138, 5.215, 8.254], [7.196, 8.347, 5.981], [1.941, 4.921, 10.798], [7.281, 8.556, 12.171], [1.001, 0.535, 9.845], [0.525, 8.317, 14.724], [1.443, 9.549, 9.464], [5.894, 4.989, 12.754], [1.435, 9.415, 7.832], [3.192, 10.084, 5.944], [8.231, 4.339, 5.291], [7.525, 7.156, 14.228], [5.116, 2.912, 7.717], [6.744, 0.899, 8.507], [8.445, 6.929, 9.666], [7.1, 5.345, 5.973], [7.702, 2.66, 7.018], [7.386, 6.855, 8.477], [2.922, 9.169, 9.984], [7.171, 6.848, 5.293], [0.895, 4.029, 9.992], [5.056, 5.694, 9.52], [10.327, 1.342, 10.651], [7.49, 3.014, 12.106], [4.293, 9.955, 9.745], [9.25, 5.998, 10.681], [6.864, 9.653, 11.03], [1.708, 10.411, 6.576], [7.702, 8.119, 7.51], [9.097, 1.572, 5.203], [4.608, 4.074, 13.082], [3.298, 5.034, 13.008], [4.488, 10.1, 8.173], [6.295, 1.896, 7.315], [0.544, 8.526, 10.354], [9.817, 0.649, 11.965], [5.653, 8.899, 5.998], [4.717, 10.113, 6.564], [10.487, 3.394, 6.506], [0.478, 2.807, 10.931], [2.885, 5.867, 11.651], [4.165, 6.191, 10.751], [5.358, 5.33, 24.116], [1.941, 5.392, 20.499], [6.006, 5.518, 18.394], [6.796, 8.833, 22.589], [0.656, 2.113, 18.568], [5.254, 4.779, 16.621], [2.014, 8.494, 15.402], [8.388, -0.017, 19.928], [5.575, 8.818, 18.498], [6.605, 3.482, 18.669], [7.004, 1.707, 20.456], [1.814, 7.352, 18.296], [2.916, 5.332, 24.064], [1.546, 1.832, 22.584], [10.608, 8.832, 24.115], [5.682, 0.083, 22.298], [6.996, 7.302, 18.52], [5.682, 1.634, 18.54], [10.483, 5.291, 16.771], [10.93, 7.082, 22.301], [8.033, 9.741, 16.406], [5.683, 7.081, 22.302], [4.488, 7.043, 18.159], [10.932, 3.583, 22.3], [10.984, 8.782, 18.837], [2.916, 1.833, 24.057], [9.722, 4.114, 18.871], [9.462, 3.581, 23.692], [6.799, 1.832, 22.594], [8.107, 3.374, 19.995], [10.608, 5.332, 24.115], [8.256, 7.298, 20.076], [5.983, 9.139, 16.596], [5.682, 3.581, 22.301], [2.957, 0.08, 22.102], [9.425, 1.746, 19.664], [1.547, 5.333, 22.589], [2.916, 8.836, 24.062], [4.21, 3.58, 23.69], [8.167, 1.835, 24.071], [8.21, 3.578, 22.108], [4.468, 5.143, 19.736], [3.067, 3.697, 20.036], [3.112, 7.033, 19.824], [8.209, 0.087, 22.108], [1.755, 1.881, 20.453], [8.209, 7.082, 22.108], [5.357, 8.831, 24.113], [4.21, 0.08, 23.687], [9.219, 9.669, 18.199], [6.796, 5.331, 22.591], [7.365, 5.365, 20.324], [4.211, 7.08, 23.691], [8.166, 8.835, 24.062], [6.93, 0.058, 18.508], [2.96, 3.584, 22.103], [4.179, 8.832, 20.063], [9.461, 7.081, 23.691], [10.61, 1.831, 24.112], [10.93, 0.081, 22.297], [9.626, 8.792, 20.422], [2.086, 3.478, 18.371], [5.357, 1.829, 24.116], [6.992, 8.889, 20.456], [1.748, 8.825, 20.44], [3.047, 0.113, 19.898], [8.167, 5.333, 24.064], [9.819, 8.955, 15.607], [9.722, 6.633, 18.776], [2.959, 7.082, 22.107], [1.547, 8.832, 22.588], [9.462, 0.082, 23.692], [6.79, 8.381, 13.691], [8.393, 1.413, 13.623], [1.825, 1.313, 14.862], [1.908, 3.784, 15.4], [4.28, 0.078, 18.219], [8.979, 5.263, 14.368], [8.14, 1.036, 16.09], [3.872, 10.104, 15.195], [7.053, 3.608, 15.222], [7.39, 9.655, 14.357], [10.316, 2.936, 14.371], [2.325, 5.976, 16.115], [5.664, 3.527, 15.78], [1.421, 0.118, 18.575], [8.078, 5.3, 17.373], [5.32, 2.256, 16.596], [0.422, 6.669, 14.652], [4.266, 1.957, 19.908], [4.624, 3.508, 14.614], [0.368, 2.192, 16.659], [4.347, 0.594, 13.215], [1.034, 2.536, 15.257], [5.294, 8.348, 13.822], [9.506, 5.337, 17.897]]}, "run_times": ["melt and quench of 2 cells with the learned potential PET-MAD, 64 runs (168 atoms): 2,144 to 7,727 s each on 4 vCPUs (AMD EPYC, Intel Xeon).", "r²SCAN relaxation, 127 runs (168 atoms): 392 to 2,006 s each on 16 vCPUs (AMD EPYC, Intel Xeon).", "HSE06 single point, 4 runs (168 atoms): 931 to 1,715 s each on 16 vCPUs (AMD EPYC, Intel Xeon)."]}